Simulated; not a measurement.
{"formula": "La3MgO", "space_group": "Cmmm", "property": "relaxed structure and formation energy", "method": {"name": "r²SCAN+rVV10", "program": "dft", "known_error": "On compounds with a large volume per atom in our tests, it missed measured formation enthalpies by 0.06 eV per atom and volumes by 1.7% on average. Its competing phases and elements may have used one too. Put on one zero, their energies agreed within 0.13 meV per atom in nine of ten, but about one magnetic run in fifty ended in another state."}, "notes": ["A learned potential took the relaxation's first steps, and DFT finished it. No distortion of lower symmetry was looked for, except any that an order of spins or orbitals brings, so the crystal may be unstable against one.", "The hull is built from a list of measured and predicted phases of these elements, in the same method. Most of those were relaxed by a learned potential and then loosely by DFT, which in a few left the potential's cell as it was.", "The states at the Fermi level are averaged over about 0.1 eV.", "A label such as La1 counts that element's sites, in the structure's order.", "The formation energy is relative to double hcp La, hcp Mg and O₂ molecules."], "structure": {"cell": {"a": 7.272, "b": 14.536, "c": 5.1}, "sites": [["La", "4e", 0.25, 0.25, 0], ["La", "4g", 0.2409, 0, 0], ["La", "4j", 0, 0.128, 0.5], ["Mg", "4j", 0, 0.3794, 0.5], ["O", "4i", 0, 0.1306, 0]], "relaxed_in": "r²SCAN+rVV10", "before_relaxation": {"source": "a calculated one from the Alexandria database", "space_group": "Cmmm", "cell": {"a": 7.286, "b": 14.679, "c": 5.098}, "sites": [["La", "4e", 0.25, 0.25, 0], ["La", "4g", 0.2404, 0, 0], ["La", "4j", 0, 0.1293, 0.5], ["Mg", "4j", 0, 0.3779, 0.5], ["O", "4i", 0, 0.129, 0]]}}, "values": {"formation_energy_eV_per_atom": -1.28, "energy_above_hull_meV_per_atom": 52, "cohesive_energy_eV_per_atom": 4.75, "band_gap_eV": 0.0, "states_at_fermi_level_per_eV_per_atom": 0.78, "unenhanced_sommerfeld_coefficient_mJ_per_K2_per_mol_of_atoms": 1.83, "density_g_per_cm3": 5.63, "volume_Å3_per_atom": 26.96, "magnetic_order": "none", "dimensions_of_bonding": 3, "is_polar": false, "nearest_neighbours_Å": {"La–O": 2.51, "Mg–Mg": 3.51}, "neighbours": {"La1": "2 O at 2.51 Å (180° apart), 8 La (4 at 3.60, 2 at 3.63 and 2 at 3.64 Å) and 4 Mg at 3.65 Å", "La2": "2 O at 2.58 Å (95° apart), 8 La at 3.50 to 3.77 Å and 4 Mg at 3.62 Å", "La3": "2 O at 2.55 Å (178° apart), 9 La (4 at 3.60, 4 at 3.61 and 1 at 3.72 Å) and 3 Mg (2 at 3.64 and 1 at 3.65 Å)", "Mg": "1 Mg at 3.51 Å and 11 La (4 at 3.62, 2 at 3.64 and 5 at 3.65 Å) [cuboctahedron]", "O": "6 La (2 at 2.51, 2 at 2.55 and 2 at 2.58 Å) [OLa₆ octahedron, angles 85 to 93°]"}, "lowest_mixture_of_other_formulas": [{"formula": "LaMg", "space_group": "Pm-3m", "share_of_atoms": 0.4, "formation_energy_eV_per_atom": -0.115, "structure_is_from": "the Materials Project"}, {"formula": "LaO", "space_group": "Fm-3m", "share_of_atoms": 0.4, "formation_energy_eV_per_atom": -3.13, "structure_is_from": "the Materials Project"}, {"formula": "La", "share_of_atoms": 0.2}], "energy_above_that_mixture_meV_per_atom": 18}, "notes_on_the_results": {"notes": ["The crystal lies 52 meV per atom above another structure of this formula, one from Alexandria in space group Pm-3m. That structure has a formation energy of −1.332 eV per atom and 26.5 Å³ per atom, and is listed with 5 atoms in its primitive cell. On its own mesh of k-points, that structure's gap is zero in r²SCAN+rVV10.", "No lower state came from starting with parallel or opposed spins. The first, coarse run had moments, which died in the relaxation."]}, "run_times": {"relaxation_and_ground_state": ["The learned potential PET-MAD, first guess at the structure, which DFT may not use (10 atoms): 11 s on 4 vCPUs (AMD EPYC).", "r²SCAN+rVV10 single point, 5 runs (10 atoms): from 14 s (120 k-points, light settings) to 46 s (48 k-points, spin-polarised) on 4 vCPUs (AMD EPYC), summing to 1.9 min.", "r²SCAN+rVV10 single point, 9 runs: from 13 s (10 atoms, 120 k-points, spin-polarised, light settings) to 40 s (20 atoms, 96 k-points, spin-polarised, light settings) on 16 vCPUs, summing to 3.1 min.", "r²SCAN+rVV10 relaxation, 2 runs (10 atoms, 144 k-points, spin-polarised): 43 s (5 steps) and 47 s (6 steps) on 16 vCPUs (AMD EPYC).", "r²SCAN+rVV10 single point with band energies (10 atoms, 160 k-points, bands at 172 k-points): 19 s on 16 vCPUs (AMD EPYC).", "Together these used 88 vCPU-minutes."]}}